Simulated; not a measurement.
{"property": "binding of a point defect to a dislocation", "host": "SiC", "host_structure": "4H", "dislocation": "basal 90° Shockley partial", "burgers_vector": "1/3⟨1-100⟩, 1.78 Å long", "line": "⟨11-20⟩", "glide_plane": "(0001)", "core": "C core", "form": "glide set, with the double-period reconstruction", "defect": "Si vacancy", "series": ["Substitutes for Si, and its vacancy, at the basal 90° Shockley partial (C core; double period) in 4H-SiC, by defect", "Si vacancy at the dislocations of 4H-SiC, by dislocation"], "definition": "The defect's energy in the perfect crystal less that at its best place found at the core, each over the same cell without it, so that a positive value means attraction. The defect is defined by the atoms added and removed, and may take any shape. The main value has the Fermi level at the middle of each method's own gap, and on each side the charge that HSE06 makes stable there, among those found. The cores' own bands keep their filling.", "cell": "A periodic cell of 896 atoms, 12.3 Å long along the line, has two straight dislocations of opposite sign, joined by a ribbon of single Shockley stacking fault. Each lies 19 Å from the nearest other, and the cell was strained to cancel its mean stress, except along the line. The two cores are chemically unlike. One dislocation takes the defect.", "method": "Plane-wave PAW DFT in our DFT code, at 0 K, with no vibrations or spin–orbit coupling. Every run has a cutoff of 330 eV (the middle of its fade, and below the program's default for many elements) and Gaussian smearing of 0.01 eV. r²SCAN relaxed the structures, at its own lattice. The values in HSE06 and a dielectric-dependent r²SCAN hybrid (15.1% exact exchange, which is 1/ε∞ in r²SCAN) are single points on those. Each supercell's energy follows our DFT code's search for lower electronic states, magnetic ones included. The reference is a perfect supercell of 896 atoms with the same length along the line. Forces are under 0.02 eV/Å, at the k-point (¼, ¼, ¼). Charged cells have Kumagai and Oba's correction, with r²SCAN's static permittivity (a mean of 10.0), and the two cells are aligned by the potential at the atoms farthest from the cores. A charge counts only where our own test finds its carriers bound to the defect, and not spread through the cell or along a core. A carrier that only a hybrid's own relaxation would trap is missed.", "search": "At the core the learned potential PET-MAD made 64 relaxations, from unlike sites and from random leaps. At each charge of the main search another learned potential relaxed 44 starts. In 156 more in all, a neighbour had filled the vacancy. DFT relaxed 42 structures: the lowest of those and some sites picked for their strain or bonding, and at other charges its own lowest and some with a bond opened. The perfect crystal was searched likewise, with 21 in DFT.", "known_errors": "This kind of calculation missed its small check against measurements. In Si, r²SCAN binds neutral O 44% and neutral B 90% more strongly than measured, and neutral Au 53% more weakly, though measurements average over sites. A weaker check of sites, mostly against images of nitride alloys, passed with 9 of 10: in eight cases in GaN, AlN and diamond (four from one experiment) r²SCAN puts the solute on the observed side of the core, as its size alone would, and in GaN it picks the dislocation that gathers more Al, but not the one that gathers more Mg. Binding energies in other hosts, and the charge levels, are unchecked. In 15 repeats, a cell with 1.8 times the atoms changed r²SCAN's binding by 0.025 eV (3%) on average, and by up to 0.08 eV (20%) for a charged dopant in GaAs. In 5, a longer line changed it by 0.016 eV (1%) on average. In 29 random cases, two searches from different seeds, one twice as wide and neither with exchanges of atoms, gave main values within 0.05 eV in 25. For a vacancy and an interstitial in SiC they differed by 0.6 and 0.7 eV (19 and 66%). In 6 cases the energy at some charge differed by over 0.1 eV, so the other charges and the levels are less sure. On 67 bindings in 14 semiconductors, r²SCAN in VASP differed by 0.024 eV (2%) on average, and at most by 0.18 eV (43%), for Cu in InP. That leaves out five in which VASP ended in another spin state, and those in which it gave no value. In 58 tests of r²SCAN, PBEsol and RPBE on small cells, these settings gave forces within 0.5% of those at 600 eV with the default cores.", "charge": {"at_the_core": 0, "in_the_perfect_crystal": 1}, "binding_energy_eV": {"r²SCAN": 2.79, "HSE06": 2.49, "dielectric-dependent r²SCAN hybrid": 2.66}, "by_charge": {"+2": {"r²SCAN at the core": "1 C + 1 Si at 1.69–1.72 Å from the defect's middle, 0.0 μB", "r²SCAN in the perfect crystal": "3 Si + 1 C at 1.92–2.37 Å from the defect's middle, 0.0 μB", "binding_eV": {"r²SCAN": 2.38, "HSE06": 2.37}}, "+1": {"r²SCAN at the core": "2 Si + 1 C at 1.65–2.08 Å from the defect's middle, 1.0 μB", "r²SCAN in the perfect crystal": "3 Si + 1 C at 1.90–2.35 Å from the defect's middle, 1.0 μB", "binding_eV": {"r²SCAN": 2.55, "HSE06": 2.42}}, "0": {"r²SCAN at the core": "2 Si + 1 C at 1.50–1.89 Å from the defect's middle, 0.0 μB", "r²SCAN in the perfect crystal": "3 Si at 1.78–1.95 Å from the defect's middle, 2.0 μB", "binding_eV": {"r²SCAN": 3.22}}, "−1": {"r²SCAN at the core": "2 Si + 1 C at 1.46–1.85 Å from the defect's middle, 1.0 μB", "r²SCAN in the perfect crystal": "4 C at 2.04–2.05 Å from the defect's middle, 3.0 μB", "binding_eV": {"r²SCAN": 2.75, "HSE06": 3.04}}, "−2": {"r²SCAN at the core": "2 Si + 1 C at 1.55–1.95 Å from the defect's middle, 0.0 μB", "binding_eV": {"r²SCAN": 2.8, "HSE06": 2.97}}, "−3": {"r²SCAN at the core": "not calculated", "r²SCAN in the perfect crystal": "4 C at 2.06–2.08 Å from the defect's middle, 1.0 μB"}}, "charge_levels": {"about": "Transitions between the charges that count, in eV above the perfect crystal's valence edge, so with no shallow, hydrogen-like ones. HSE06 has only the charges that r²SCAN makes stable in or near its gap, at the core or in the crystal. The core's are given only within the window in which the clean core stays neutral, as judged by the clean array's bands and by opening a bond to trap two carriers.", "r²SCAN": {"crystal's_gap": 2.61, "in_the_perfect_crystal": {"+2/+1": 0.93, "+1/−1": 1.42, "−1/−2": 2.01, "−2/−3": 2.33}, "window": [0.48, 2.4], "at_the_core": {"+2/+1": 0.76, "+1/0": 1.06, "0/−1": 1.58, "−1/−2": 1.95}, "binding_eV_with_the_Fermi_level_at_the_window's_ends": [2.38, 2.73]}, "HSE06": {"crystal's_gap": 3.14, "in_the_perfect_crystal": {"+2/+1": 1.31, "+1/−1": 2.05, "−1/−2": 2.41, "−2/−3": 2.68}, "window": [0.49, 2.91], "at_the_core": {"+2/+1": 1.27, "+1/0": 1.49, "0/−1": 1.98, "−1/−2": 2.48}, "binding_eV_with_the_Fermi_level_at_the_window's_ends": [2.37, 2.75]}}, "structures_in_r²SCAN": {"about": "Of the main states. Atoms are given in Å from the middle of the defect, with z along the line, and at the core y normal to (0001). The crystal's nearest neighbours are 1.89 Å apart.", "clean_core": {"period_ang": 6.16, "in_6.16_ang_of_line": {"rings_of_3_4_5_or_7_atoms": {"5": 4, "7": 8}, "atoms_without_their_four_usual_neighbours": {"C bonded to 1 C and 3 Si": 4}}, "shortest_and_longest_bonds_ang": {"Si–C": [1.82, 2.0], "C–C": [1.68, 1.69]}, "least_and_greatest_bond_angle_deg": [92, 136]}, "at_the_core": {"ang_from_the_core's_middle": 0.6, "side": "level with its middle", "nearest_atoms": "2 Si + 1 C at 1.50–1.89 Å from the defect's middle", "moment_added_to_the_cell_muB": 0.0, "shape": "An atom of the other element has filled the vacancy, which leaves an antisite and a vacancy of that element.", "atoms": ["Si 0.82 0.53 -1.14", "C -1.53 0.12 -0.97", "Si 0.65 -1.71 0.45", "C 0.10 0.83 2.28", "Si -2.32 0.80 0.57", "C -1.36 0.26 2.18", "C -0.16 -2.44 -1.08", "Si -1.85 -1.73 -1.00", "C 0.62 2.50 -0.97", "C 2.78 0.07 -0.86", "C -0.15 -2.44 2.01", "C 0.44 2.34 2.09", "Si -0.37 3.15 0.55", "C 1.12 0.06 3.04", "Si -1.81 -1.72 2.11", "C 1.15 -0.07 -3.11", "Si 0.70 -1.87 -2.67"]}, "in_the_perfect_crystal": {"nearest_atoms": "3 Si + 1 C at 1.90–2.35 Å from the defect's middle", "moment_added_to_the_cell_muB": 1.0, "charge_correction_eV": 0.08, "shape": "An atom of the other element has filled the vacancy, which leaves an antisite and a vacancy of that element.", "atoms": ["Si 1.77 0.69 0.00", "Si -0.89 0.69 1.54", "Si -0.89 0.69 -1.55", "C 0.00 -2.35 0.00", "C 1.56 -2.54 0.00", "C -0.78 -2.53 -1.36", "C -0.78 -2.53 1.36", "C 2.61 0.00 -1.52", "C 2.61 0.00 1.52", "C -2.62 0.00 1.51", "C -2.62 0.00 -1.51", "C 0.01 0.00 -3.04", "C 0.01 0.00 3.04", "C 1.76 2.54 0.00", "C -0.88 2.54 1.53", "C -0.88 2.54 -1.53"]}}, "run_times": ["r²SCAN relaxation of the host alone in the dipole's cell, with a search for lower electronic states, in our DFT code (896 atoms): 516 s on 32 vCPUs (AMD EPYC).", "a search of a defect's sites and shapes, with the learned potential PET-MAD, 2 runs (896 atoms): 206 to 327 s each on 16 vCPUs (AMD EPYC).", "r²SCAN relaxation of the defect in the dipole's cell, with a search for lower electronic states, in our DFT code, 21 runs (895 atoms): 808 to 7,630 s each on 32 vCPUs (AMD EPYC, Intel Xeon).", "relaxations with a learned potential, and not DFT, 22 runs (895 atoms): 8 to 22 s each on one shared H100.", "r²SCAN relaxation of the defect in the dipole's cell, with a search for lower electronic states, in our DFT code, 21 runs (895 atoms): 34 to 79 s each on one H100.", "HSE06 single point of the defect in the dipole's cell, with a search for lower electronic states, in our DFT code, 5 runs (895 atoms): 59 to 71 s each on one H100.", "HSE06 single point of the host alone in the dipole's cell, with a search for lower electronic states, in our DFT code (896 atoms): 58 s on one H200.", "r²SCAN relaxation of carriers that the clean core traps, in the dipole's cell, with a search for lower electronic states, in our DFT code, 2 runs (896 atoms): 707 to 1,144 s each on 32 vCPUs (AMD EPYC).", "HSE06 single point of carriers that the clean core traps, in the dipole's cell, with a search for lower electronic states, in our DFT code (896 atoms): 91 s on one H200.", "dielectric-dependent r²SCAN hybrid single point of the defect in the dipole's cell, with a search for lower electronic states, in our DFT code (895 atoms): 151 s on one H100.", "dielectric-dependent r²SCAN hybrid single point of the host alone in the dipole's cell, with a search for lower electronic states, in our DFT code (896 atoms): 86 s on one H100.", "r²SCAN relaxation of the host alone in the perfect supercell, with a search for lower electronic states, in our DFT code (896 atoms): 455 s on 32 vCPUs (AMD EPYC).", "r²SCAN relaxation of the defect in the perfect supercell, with a search for lower electronic states, in our DFT code, 19 runs (895 atoms): 672 to 6,357 s each on 32 vCPUs (AMD EPYC).", "r²SCAN relaxation of the defect in the perfect supercell, with a search for lower electronic states, in our DFT code, 2 runs (895 atoms): 140 to 204 s each on one H100.", "HSE06 single point of the defect in the perfect supercell, with a search for lower electronic states, in our DFT code, 2 runs (895 atoms): 60 to 63 s each on one H100.", "HSE06 single point of the host alone in the perfect supercell, with a search for lower electronic states, in our DFT code (896 atoms): 61 s on one H200.", "HSE06 single point of the defect in the perfect supercell, with a search for lower electronic states, in our DFT code, 3 runs (895 atoms): 65 to 100 s each on one H200.", "dielectric-dependent r²SCAN hybrid single point of the defect in the perfect supercell, with a search for lower electronic states, in our DFT code (895 atoms): 86 s on one H100.", "dielectric-dependent r²SCAN hybrid single point of the host alone in the perfect supercell, with a search for lower electronic states, in our DFT code (896 atoms): 88 s on one H100."]}